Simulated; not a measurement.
{"formula": "Sc5Ru4Sn", "space_group": "P4/mmm", "property": "Mössbauer parameters", "of": {"nucleus": "99Ru"}, "method": {"name": "r²SCAN", "program": "dft", "known_error": "In our tests its isomer shifts missed 11 measured ones by 0.06 mm/s on average, of a range of 1.9."}, "notes": ["The parameters are for atoms at rest. Velocities are for the γ ray of 89.4 keV. The coupling is eQVzz, for the excited level's tabulated quadrupole moment Q of +231 mb (Stone, IAEA, INDC(NDS)-0833, 2021). A site's number counts its element's sites in the structure's order.", "The isomer shift is against Ru metal, from the density at the nucleus by a straight line that is fitted to the measured shifts of 11 sites. Four of those are complex ions, which we calculated in salts of our own choice. We haven't compared this nucleus's calculated couplings with measured ones.", "Spin–orbit coupling is left out, which can move the gradients at and beside Sn. In our tests it moved some heavy elements' by next to nothing, and Bi's in Bi₂Se₃ by over half."], "structure": {"cell": {"a": 3.252, "c": 16.542}, "sites": [["Sc", "1a", 0, 0, 0], ["Sc", "2g", 0, 0, 0.1891], ["Sc", "2g", 0, 0, 0.3748], ["Ru", "2h", 0.5, 0.5, 0.0967], ["Ru", "2h", 0.5, 0.5, 0.2902], ["Sn", "1d", 0.5, 0.5, 0.5]], "relaxed_in": "r²SCAN", "starting_structure": "a calculated one from the Open Quantum Materials Database"}, "values": {"sites": {"Ru1": {"isomer_shift_mm_per_s": -0.16, "quadrupole_coupling_mm_per_s": -0.23, "Vzz_1e21_V_per_m2": -2.93, "asymmetry": 0, "Vzz_axis": "along c"}, "Ru2": {"isomer_shift_mm_per_s": -0.09, "quadrupole_coupling_mm_per_s": 0.35, "Vzz_1e21_V_per_m2": 4.55, "asymmetry": 0, "Vzz_axis": "along c"}}, "mean_isomer_shift_mm_per_s": -0.12}, "ground_state": {"method": "r²SCAN", "program": "dft", "energy_above_hull_meV_per_atom": 16, "magnetic_order": "none"}, "notes_on_the_results": {"notes": ["By Löwdin's projections, Ru1's d orbitals hold 7.61 electrons, and dxy + dx²−y² − (dxz + dyz)/2 − dz² is +0.01, with z along the axis of Vzz; Ru2's d orbitals hold 7.58 electrons, and dxy + dx²−y² − (dxz + dyz)/2 − dz² is −0.04, with z along the axis of Vzz. These counts move charge from anions to cations, so they compare only between sites with like neighbours, and to about 0.03 electron. A positive imbalance makes Vzz more positive, but uneven p orbitals, which aren't counted, often outweigh it."]}, "run_times": {"this_property": ["r²SCAN single point with electric field gradients, 2 runs (10 atoms): 11 s (1,176 k-points) and 17 s (2,352 k-points) on 16 vCPUs (AMD EPYC).", "r²SCAN single point (10 atoms, 484 k-points): 25 s on 4 vCPUs (AMD EPYC).", "Together these used 9.1 vCPU-minutes."]}}